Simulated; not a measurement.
{"formula": "Ti3O5", "space_group": "P1", "property": "Bader charges", "method": {"name": "r²SCAN+U (U = 1.4 eV on Ti), with Bader's analysis of the density", "program": "our DFT code", "known_error": "In our tests on over 100 crystals, our DFT code's and VASP's mean charges of an element differed by 0.01 e in the median, and by about 0.3 e at most, in perchlorates, where our DFT code's match a calculation with all the electrons."}, "notes": ["Sites are numbered by element in the order of the structure's list, and are given only where an element's atoms differ by 0.05 e or more.", "A Bader charge is not an oxidation state: in a salt it's usually smaller, and in an alloy it also counts how the atoms share the space.", "Our own script averages the atoms' charges, and gives any maximum of the density on a bond between two like atoms of a non-metal or metalloid to those atoms.", "The remaining notes are on the crystal's structure and ground state.", "r²SCAN+U can choose the wrong magnetic order, or give one to a crystal that really has none.", "A U can give moments to a compound with one d electron that really has none, as it does the metal SrVO₃, and VO₂, whose ions really pair.", "With a U, an order of the d orbitals can distort a crystal far more than it really does."], "structure": {"cell": {"a": 3.82, "b": 5.309, "c": 9.997, "alpha": 90.74, "beta": 90.08, "gamma": 110.86}, "sites": [["Ti", "1a", 0, 0, 0], ["Ti", "1a", 0.0022, 0.006, 0.3739], ["Ti", "1a", 0.2737, 0.5471, 0.8732], ["Ti", "1a", 0.2776, 0.5465, 0.4974], ["Ti", "1a", 0.3276, 0.659, 0.1865], ["Ti", "1a", 0.9414, 0.8871, 0.6855], ["O", "1a", 0.0745, 0.1655, 0.5519], ["O", "1a", 0.0943, 0.1901, 0.8189], ["O", "1a", 0.1799, 0.3534, 0.3154], ["O", "1a", 0.1875, 0.3722, 0.0502], ["O", "1a", 0.3646, 0.733, 0.6936], ["O", "1a", 0.4377, 0.8744, 0.0079], ["O", "1a", 0.4532, 0.9068, 0.3669], ["O", "1a", 0.825, 0.6502, 0.5013], ["O", "1a", 0.8248, 0.6502, 0.865], ["O", "1a", 0.9045, 0.8129, 0.1926]], "relaxed_in": "r²SCAN+U (U = 1.4 eV on Ti)", "starting_structure": "a calculated one from the Materials Project"}, "values": {"mean_charges_e": {"Ti": 2.17, "O": -1.3}, "charges_of_unlike_sites_e": {"Ti1": 2.09, "Ti2": 2.35, "Ti3": 2.34, "Ti4": 2.07, "Ti5": 2.09, "Ti6": 2.09, "O1": -1.26, "O2": -1.24, "O3": -1.24, "O4": -1.26, "O5": -1.35, "O6": -1.34, "O7": -1.32, "O8": -1.35, "O9": -1.32, "O10": -1.35}, "mean_basin_volumes_Å3": {"Ti": 7.9, "O": 14.2}}, "ground_state": {"method": "r²SCAN+U", "program": "our DFT code", "energy_above_hull_meV_per_atom": 0, "magnetic_order": "antiferromagnetic"}, "notes_on_the_results": {"notes": ["The remaining notes are on the crystal's structure and ground state.", "The crystal's structure is within 0.1 Å of space group Cm.", "The crystal's relaxation began in space group C2/m with 16 atoms in the primitive cell, and didn't keep that symmetry."]}, "run_times": {"this_property": ["Our DFT code, r²SCAN+U single point with Bader charges (32 atoms, 96 k-points, spin-polarised): 3.5 min on 16 vCPUs (AMD EPYC)."]}}